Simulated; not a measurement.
{"material": "NbGa₃ on AlGaN₂(10-10)", "family": "contacts to nitride semiconductors", "design": {"semiconductor": "AlGaN2", "face": "(10-10)", "contact": "NbGa3"}, "name": "NbGa₃ on AlGaN₂(10-10)", "semiconductor": "AlGaN2", "semiconductor_face": "(10-10)", "contact": "NbGa3", "contact_structure": "relaxed from COD 8107412", "contact_space_group": "I4/mmm", "spin": "none, so any magnetic order is left out", "terminating_element": null, "segregated_element": null, "method": "Periodic cells of alternating semiconductor and contact, each with two interfaces and its own orientation of the contact, which takes the strain. The learned potential PET-MAD chose each cell's endings and arrangement. Our DFT code then relaxed all but the semiconductor's middle in r²SCAN (PAW, 480 eV). A barrier joins r²SCAN's Fermi level to the bulk's HSE06 band edges through the electrostatic potential in that middle, with spin–orbit coupling in the valence edge. It is the named face's, and the interface energy is the mean of that face's and the opposite one's. The interface energy is against the bulk semiconductor and the strained contact, whose strain energy is the learned potential's, at the chemical potentials given, which are in the middle of any range that is left free, and against the pure element for any added atoms. That with no reservoir has each cell at the potentials that favour it least, of those that the two crystals allow with the difference between the two mixed elements held as given. A relaxation has settled once its forces are under 0.12 eV/Å and the next step promises under 0.03 eV, or once they are under 0.35 eV/Å and two steps have gained under 0.03 eV.", "check_against_measurements": {"summary": "This method failed its comparison with measurements on such contacts. Against published electron barriers of 13 contacts on GaN and AlN, it was 1.16 eV off (root mean square), though studies of n-type and p-type layers differ by more than that among themselves. Within one study, the difference between two contacts was 1.00 eV off, which is worse than the 0.42 eV of predicting none. AlGaN₂, BN, most compounds and interface energies are unchecked. That comparison came before the search was made to favour stoichiometric faces, and a rerun of most of its cases was still worse than predicting none. The calculated gaps of GaN and AlN are 3.15 and 5.61 eV, against a measured 3.43 (Liu et al., MRS Proceedings) and 6.02 (Physical Review B 82, 075208, 2010). So these values are this method's, and aren't known to be a real contact's.", "properties": {}}, "notes": ["with one cell, the barrier is that of the arrangement found, and another search could give a different one", "this face is nonpolar, but the ordered crystal's two sides differ, so the barrier is one side's, and is rough, as the potential's slope in the semiconductor's middle is followed in a straight line to the face", "every interface is clean and at 0 K; the search lets the outer 3 to 4 Å of each crystal mix, which for a reactive metal can take up most or all of the contact, as that may be only 11 Å thick", "the search is short and can miss the lowest arrangement, and the barriers have no image lowering or band bending", "the k-mesh is shifted to leave out the zone's centre, so states at a band's very edge aren't sampled; a negative barrier means that the Fermi level lies in the band, and its size is rough", "VASP supplied the band edges' small steps from the k-mesh to the true extrema, and the spin–orbit shift", "the two mixed elements' chemical potentials differ as the energies of formation of AlN and GaN do, or as nearly as the contact allows", "in choosing the cells, any more or less N than a stoichiometric face has was priced at whichever end of the semiconductor's range of chemical potentials favours it least", "AlGaN₂ is an ordered crystal, which stands for the alloy with equal parts"], "electron_barrier_eV": 1.62, "hole_barrier_eV": 2.57, "hse06_band_gap_eV": 4.18, "interface_energy_J_per_m2": 1.83, "interface_energy_with_no_reservoir_J_per_m2": 1.83, "values_are": "means over the cells", "cells_without_a_result": 0, "barrier_standard_error_eV": 0.27, "barrier_standard_error_is": "from the 0.27 eV by which such a contact's cells usually scatter", "chemical_potentials_against_the_elements_eV": {"Al": -2.19, "Ga": -0.23, "N": -1.06, "Nb": -0.69}, "cells": [{"contact_face": "(110)", "contact_strains_percent": [4.8, -1.8], "area_angstrom2": 48.1, "formula": "Al27Ga60N57Nb10", "electron_barrier_eV": 1.62, "hole_barrier_eV": 2.57, "interface_energy_J_per_m2": 1.83, "rough_electron_barrier_at_the_opposite_face_eV": 1.61, "k_mesh": [6, 4, 1], "largest_force_eV_per_angstrom": 0.085, "relaxation_settled": true, "thickest_mixed_layer_angstrom": 0.0, "contact_atoms": 40, "contact_atoms_over_3.6_angstrom_from_the_semiconductors": 27, "structure_from_the_learned_potential": {"lattice_angstrom": [[0.0, 5.098, 0.0], [-9.436, 0.0, 0.0], [-2.112, 1.13, 40.146]], "species": ["Nb", "Ga", "Nb", "Ga", "Ga", "Ga", "Ga", "Ga", "Ga", "Nb", "Nb", "Ga", "Ga", "Ga", "N", "N", "N", "N", "N", "Al", "N", "Al", "Al", "Ga", "N", "N", "Ga", "N", "Ga", "N", "Al", "Al", "N", "Al", "N", "N", "N", "N", "Ga", "Ga", "Ga", "Al", "N", "Al", "N", "Al", "N", "Ga", "N", "Ga", "N", "Ga", "N", "Al", "N", "Al", "N", "Al", "N", "Ga", "N", "Ga", "N", "Ga", "N", "Al", "N", "Al", "N", "Al", "N", "Ga", "N", "Ga", "N", "Ga", "N", "Al", "N", "Al", "N", "Al", "N", "Ga", "N", "Ga", "N", "Ga", "N", "Al", "N", "Al", "N", "Al", "N", "Ga", "N", "Ga", "N", "Ga", "N", "Al", "Al", "Al", "N", "N", "N", "N", "Ga", "N", "N", "Ga", "Ga", "Al", "Al", "N", "Al", "N", "N", "N", "N", "Ga", "Ga", "N", "Ga", "Ga", "Ga", "Ga", "Ga", "Ga", "Ga", "Nb", "Ga", "Nb", "Ga", "Ga", "Ga", "Ga", "Ga", "Ga", "Nb", "Nb", "Ga", "Ga", "Ga", "Ga", "Ga", "Ga", "Nb", "Nb", "Ga", "Ga", "Ga", "Ga"], "cartesian_positions_angstrom": [[-3.282, 2.566, -17.4], [-0.984, 3.923, -16.996], [-8.143, 0.257, -17.056], [-5.657, 1.304, -16.952], [-3.291, 5.057, -16.328], [-1.069, 1.502, -16.046], [-8.085, 2.886, -15.656], [-4.637, 3.329, -15.073], [-7.877, 0.193, -14.361], [-4.686, 0.832, -14.25], [-1.561, 4.798, -14.165], [-6.564, 2.725, -13.292], [-0.119, 2.548, -13.228], [-2.916, 2.676, -13.181], [-6.334, 0.662, -13.146], [-0.023, 0.545, -13.122], [-3.025, 0.618, -13.07], [-6.314, 3.235, -11.432], [-9.434, 3.182, -11.362], [-6.304, 5.12, -11.34], [-3.136, 3.212, -11.325], [-9.421, 5.075, -11.304], [-3.13, 5.097, -11.262], [-4.738, 2.547, -10.487], [-4.729, 0.585, -10.454], [-7.857, 0.578, -10.433], [-7.864, 2.538, -10.451], [-1.554, 0.571, -10.408], [-1.559, 2.53, -10.409], [-4.73, 3.207, -8.665], [-4.726, 5.102, -8.616], [-7.859, 5.099, -8.606], [-7.86, 3.206, -8.644], [-1.565, 5.097, -8.588], [-1.569, 3.206, -8.616], [-3.152, 0.578, -7.722], [-6.29, 0.581, -7.718], [-9.428, 0.579, -7.71], [-3.157, 2.545, -7.723], [-6.289, 2.544, -7.72], [-9.429, 2.542, -7.708], [-6.29, 0.009, -5.894], [-6.291, 3.211, -5.912], [-3.147, 0.008, -5.895], [-3.149, 3.21, -5.913], [-9.434, 0.008, -5.889], [-9.434, 3.212, -5.905], [-7.864, 2.55, -4.994], [-7.864, 0.584, -4.994], [-4.718, 2.55, -4.994], [-4.718, 0.584, -4.994], [-1.573, 2.55, -4.994], [-1.573, 0.584, -4.994], [-4.718, 0.012, -3.178], [-4.718, 3.217, -3.178], [-1.573, 0.012, -3.178], [-1.573, 3.217, -3.178], [-7.864, 0.012, -3.178], [-7.864, 3.217, -3.178], [-6.291, 2.55, -2.27], [-6.291, 0.584, -2.27], [-3.145, 2.55, -2.27], [-3.145, 0.584, -2.27], [-9.436, 2.55, -2.27], [-9.436, 0.584, -2.27], [-3.145, 0.012, -0.454], [-3.145, 3.217, -0.454], [-9.436, 0.012, -0.454], [-9.436, 3.217, -0.454], [-6.291, 0.012, -0.454], [-6.291, 3.217, -0.454], [-4.718, 2.55, 0.454], [-4.718, 0.584, 0.454], [-1.573, 2.55, 0.454], [-1.573, 0.584, 0.454], [-7.864, 2.55, 0.454], [-7.864, 0.584, 0.454], [-1.573, 0.012, 2.27], [-1.573, 3.217, 2.27], [-7.864, 0.012, 2.27], [-7.864, 3.217, 2.27], [-4.718, 0.012, 2.27], [-4.718, 3.217, 2.27], [-3.145, 2.55, 3.178], [-3.145, 0.584, 3.178], [-9.436, 2.55, 3.178], [-9.436, 0.584, 3.178], [-6.291, 2.55, 3.178], [-6.291, 0.584, 3.178], [-9.436, 0.012, 4.994], [-9.436, 3.217, 4.994], [-6.291, 0.012, 4.994], [-6.291, 3.217, 4.994], [-3.145, 0.012, 4.994], [-3.145, 3.217, 4.994], [-1.568, 2.552, 5.891], [-1.57, 0.59, 5.9], [-7.86, 2.552, 5.901], [-7.862, 0.586, 5.908], [-4.724, 2.554, 5.896], [-4.724, 0.59, 5.898], [-4.739, 5.113, 7.694], [-1.562, 5.113, 7.699], [-7.859, 5.107, 7.709], [-1.552, 3.218, 7.724], [-7.849, 3.213, 7.739], [-4.739, 3.219, 7.733], [-3.16, 0.602, 8.565], [-3.142, 2.557, 8.573], [-9.425, 0.58, 8.621], [-6.299, 0.578, 8.645], [-9.417, 2.542, 8.631], [-6.296, 2.544, 8.665], [-3.189, 5.136, 10.338], [-9.404, 5.096, 10.418], [-3.132, 3.258, 10.4], [-6.31, 5.102, 10.451], [-9.382, 3.205, 10.481], [-6.298, 3.213, 10.551], [-1.599, 0.644, 11.15], [-4.736, 0.627, 11.266], [-4.662, 2.599, 11.344], [-1.57, 2.6, 11.329], [-7.867, 0.566, 11.36], [-7.852, 2.523, 11.523], [-1.87, 0.136, 12.929], [-4.826, 0.799, 13.242], [-7.69, 0.145, 13.318], [-0.329, 3.4, 13.592], [-3.114, 2.707, 13.731], [-5.449, 3.827, 14.598], [-7.699, 2.485, 14.879], [-0.535, 1.094, 14.922], [-3.051, 5.072, 15.158], [-3.029, 2.498, 16.298], [-7.692, 5.038, 16.235], [-5.396, 1.272, 16.138], [-0.674, 3.749, 16.31], [-7.765, 2.519, 17.599], [-3.036, 5.041, 17.749], [-5.402, 3.797, 17.52], [-0.688, 1.228, 17.67], [-5.421, 1.245, 18.764], [-0.667, 3.777, 18.988], [-7.787, 5.074, 19.002], [-3.02, 2.496, 18.975], [-0.665, 1.222, 20.383], [-5.425, 3.802, 20.147], [-7.786, 2.525, 20.335], [-3.033, 5.056, 20.344], [-7.776, 5.04, 21.776], [-3.031, 2.52, 21.558], [-0.697, 3.848, 21.731], [-5.426, 1.208, 21.373]]}, "structure_relaxed_in_r2scan": {"lattice_angstrom": [[0.0, 5.098, 0.0], [-9.436, 0.0, 0.0], [-2.028, 0.965, 40.065]], "species": ["Nb", "Ga", "Nb", "Ga", "Ga", "Ga", "Ga", "Ga", "Ga", "Nb", "Nb", "Ga", "Ga", "Ga", "N", "N", "N", "N", "N", "Al", "N", "Al", "Al", "Ga", "N", "N", "Ga", "N", "Ga", "N", "Al", "Al", "N", "Al", "N", "N", "N", "N", "Ga", "Ga", "Ga", "Al", "N", "Al", "N", "Al", "N", "Ga", "N", "Ga", "N", "Ga", "N", "Al", "N", "Al", "N", "Al", "N", "Ga", "N", "Ga", "N", "Ga", "N", "Al", "N", "Al", "N", "Al", "N", "Ga", "N", "Ga", "N", "Ga", "N", "Al", "N", "Al", "N", "Al", "N", "Ga", "N", "Ga", "N", "Ga", "N", "Al", "N", "Al", "N", "Al", "N", "Ga", "N", "Ga", "N", "Ga", "N", "Al", "Al", "Al", "N", "N", "N", "N", "Ga", "N", "N", "Ga", "Ga", "Al", "Al", "N", "Al", "N", "N", "N", "N", "Ga", "Ga", "N", "Ga", "Ga", "Ga", "Ga", "Ga", "Ga", "Ga", "Nb", "Ga", "Nb", "Ga", "Ga", "Ga", "Ga", "Ga", "Ga", "Nb", "Nb", "Ga", "Ga", "Ga", "Ga", "Ga", "Ga", "Nb", "Nb", "Ga", "Ga", "Ga", "Ga"], "cartesian_positions_angstrom": [[-3.371, 2.71, -17.265], [-1.078, 4.105, -17.038], [-8.228, 0.4, -16.99], [-5.743, 1.439, -16.831], [-3.375, 5.222, -16.269], [-1.138, 1.708, -15.915], [-8.176, 3.011, -15.533], [-4.585, 3.383, -14.916], [-7.892, 0.285, -14.316], [-4.616, 0.859, -14.133], [-1.56, 4.613, -14.369], [-6.53, 2.796, -13.305], [-0.178, 2.507, -13.218], [-2.845, 2.662, -13.114], [-6.349, 0.734, -13.131], [-0.044, 0.525, -13.168], [-2.971, 0.605, -13.068], [-6.317, 3.265, -11.412], [-9.431, 3.189, -11.357], [-6.309, 5.15, -11.348], [-3.137, 3.224, -11.278], [-9.435, 5.085, -11.361], [-3.112, 5.106, -11.276], [-4.745, 2.565, -10.485], [-4.724, 0.603, -10.449], [-7.871, 0.592, -10.436], [-7.864, 2.551, -10.462], [-1.545, 0.58, -10.398], [-1.55, 2.538, -10.404], [-4.731, 3.217, -8.647], [-4.726, 5.113, -8.628], [-7.864, 5.11, -8.625], [-7.862, 3.214, -8.636], [-1.561, 5.105, -8.598], [-1.565, 3.213, -8.599], [-3.151, 0.586, -7.718], [-6.293, 0.59, -7.717], [-9.427, 0.586, -7.702], [-3.157, 2.551, -7.726], [-6.292, 2.553, -7.723], [-9.425, 2.547, -7.709], [-6.291, 0.01, -5.903], [-6.291, 3.212, -5.903], [-3.147, 0.01, -5.902], [-3.148, 3.212, -5.905], [-9.433, 0.008, -5.894], [-9.434, 3.213, -5.896], [-7.864, 2.55, -4.994], [-7.864, 0.584, -4.994], [-4.718, 2.55, -4.994], [-4.718, 0.584, -4.994], [-1.573, 2.55, -4.994], [-1.573, 0.584, -4.994], [-4.718, 0.012, -3.178], [-4.718, 3.217, -3.178], [-1.573, 0.012, -3.178], [-1.573, 3.217, -3.178], [-7.864, 0.012, -3.178], [-7.864, 3.217, -3.178], [-6.291, 2.55, -2.27], [-6.291, 0.584, -2.27], [-3.145, 2.55, -2.27], [-3.145, 0.584, -2.27], [-9.436, 2.55, -2.27], [-9.436, 0.584, -2.27], [-3.145, 0.012, -0.454], [-3.145, 3.217, -0.454], [-9.436, 0.012, -0.454], [-9.436, 3.217, -0.454], [-6.291, 0.012, -0.454], [-6.291, 3.217, -0.454], [-4.718, 2.55, 0.454], [-4.718, 0.584, 0.454], [-1.573, 2.55, 0.454], [-1.573, 0.584, 0.454], [-7.864, 2.55, 0.454], [-7.864, 0.584, 0.454], [-1.573, 0.012, 2.27], [-1.573, 3.217, 2.27], [-7.864, 0.012, 2.27], [-7.864, 3.217, 2.27], [-4.718, 0.012, 2.27], [-4.718, 3.217, 2.27], [-3.145, 2.55, 3.178], [-3.145, 0.584, 3.178], [-9.436, 2.55, 3.178], [-9.436, 0.584, 3.178], [-6.291, 2.55, 3.178], [-6.291, 0.584, 3.178], [-9.436, 0.012, 4.994], [-9.436, 3.217, 4.994], [-6.291, 0.012, 4.994], [-6.291, 3.217, 4.994], [-3.145, 0.012, 4.994], [-3.145, 3.217, 4.994], [-1.567, 2.55, 5.896], [-1.57, 0.589, 5.892], [-7.859, 2.551, 5.911], [-7.863, 0.586, 5.902], [-4.725, 2.552, 5.903], [-4.724, 0.59, 5.892], [-4.741, 5.115, 7.701], [-1.565, 5.113, 7.704], [-7.861, 5.108, 7.718], [-1.549, 3.218, 7.71], [-7.844, 3.213, 7.733], [-4.74, 3.22, 7.723], [-3.161, 0.61, 8.554], [-3.14, 2.563, 8.578], [-9.43, 0.587, 8.612], [-6.301, 0.588, 8.634], [-9.415, 2.545, 8.638], [-6.291, 2.55, 8.686], [-3.193, 5.147, 10.346], [-9.417, 5.105, 10.431], [-3.12, 3.271, 10.367], [-6.316, 5.113, 10.46], [-9.379, 3.212, 10.46], [-6.282, 3.223, 10.55], [-1.611, 0.655, 11.157], [-4.744, 0.639, 11.254], [-4.631, 2.612, 11.373], [-1.571, 2.603, 11.344], [-7.873, 0.582, 11.349], [-7.84, 2.536, 11.521], [-1.858, 0.019, 12.93], [-4.808, 0.767, 13.242], [-7.734, 0.24, 13.355], [-0.212, 3.422, 13.489], [-3.173, 2.753, 13.68], [-5.482, 3.79, 14.699], [-7.756, 2.474, 14.942], [-0.673, 1.196, 14.905], [-3.12, 5.104, 15.154], [-3.061, 2.536, 16.284], [-7.742, 5.056, 16.224], [-5.424, 1.274, 16.16], [-0.702, 3.782, 16.253], [-7.798, 2.54, 17.642], [-3.059, 5.058, 17.721], [-5.443, 3.809, 17.572], [-0.695, 1.24, 17.644], [-5.439, 1.259, 18.797], [-0.692, 3.784, 18.962], [-7.814, 5.09, 19.016], [-3.051, 2.518, 18.961], [-0.694, 1.24, 20.355], [-5.459, 3.816, 20.202], [-7.82, 2.545, 20.353], [-3.06, 5.075, 20.323], [-7.803, 5.057, 21.792], [-3.027, 2.529, 21.567], [-0.679, 3.843, 21.766], [-5.452, 1.231, 21.375]]}}], "run_times": ["structure search with the learned potential PET-MAD (154 atoms): 628 s on 16 vCPUs (AMD EPYC).", "r²SCAN relaxation in our DFT code (154 atoms): 627 s on 16 vCPUs (Intel Xeon).", "r²SCAN single point in our DFT code (154 atoms): 1,001 s on 16 vCPUs (Intel Xeon)."]}